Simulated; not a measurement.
{"formula": "Ba2SrGa", "space_group": "Cmcm", "property": "Bader charges", "method": {"name": "r²SCAN+rVV10, with Bader's analysis of the density", "program": "our DFT code", "known_error": "In our tests on over 100 crystals, our DFT code's and VASP's mean charges of an element differed by 0.01 e in the median, and by about 0.3 e at most, in perchlorates, where our DFT code's match a calculation with all the electrons."}, "notes": ["A Bader charge is not an oxidation state: in a salt it's usually smaller, and in an alloy it also counts how the atoms share the space.", "Our own script averages the atoms' charges, and gives any maximum of the density on a bond between two like atoms of a non-metal or metalloid to those atoms."], "caution": "Some of these results are doubtful; see the notes after them.", "values": {"mean_charges_e": null}, "structure": {"cell": {"a": 4.385, "b": 15.247, "c": 11.01}, "sites": [["Ba", "8f", 0, 0.1435, 0.0719], ["Sr", "4c", 0, 0.4214, 0.25], ["Ga", "4c", 0, 0.7622, 0.25]], "relaxed_in": "r²SCAN+rVV10", "starting_structure": "a calculated one from the Alexandria database"}, "ground_state": {"method": "r²SCAN+rVV10", "program": "our DFT code", "energy_above_hull_meV_per_atom": 29, "magnetic_order": "antiferromagnetic"}, "notes_on_the_results": {"notes": ["A run for this analysis departs from the ground state's: the energy differs by over 25 meV per atom. So one of the two isn't converged, or they are in different states. For that reason its figures, which follow, don't count as the crystal's values.", "Bader charges, in e, as each element's mean: Ba +0.83, Sr +0.48 and Ga −2.14.", "The atoms' regions have mean volumes, in Å³, of: Ba 40.9, Sr 46.2 and Ga 56.1.", "The remaining notes are on the crystal's structure and ground state.", "Only some starts reach its moments, and DFT often gives such a metal moments that the real one lacks, so this one's may not be real."]}, "run_times": {"this_property": ["Our DFT code, r²SCAN+rVV10 single point with Bader charges, 2 runs (16 atoms, 144 k-points, spin-polarised): 3.3 to 8.7 min each on 16 vCPUs."]}}